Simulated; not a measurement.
{"formula": "ScPd4", "space_group": "Imma", "property": "optical response and colour of a metal", "method": {"name": "r²SCAN", "program": "dft", "known_error": "In our tests on 21 metals, its reflectance near 633 nm missed the measured one by 4 percentage points in the median, but by 19 to 28 in copper, TiN and AuAl₂, and in an earlier test by 38 in VN."}, "notes": ["The spectrum is that of independent particles, without local fields or spin–orbit coupling. The free electrons' damping isn't calculated, but taken as 0.1 eV. The transitions between bands are smeared by 0.1 eV, and their lifetimes, which would smooth peaks and dips, are left out.", "A reflectance is a flat surface's at normal incidence, and the colour is that of its mirror reflection in daylight. They and ε are means over polarisations. The film is free-standing and has that mean ε, and the sunlight is AM1.5G. The sphere is far smaller than the wavelength, and a value for a range is a mean over photon energy.", "The lowest plasmon is taken as the first energy at which ε₁ rises through zero with an ε₂ under 2, or under 5 if that zero is sharp. The strongest peak of energy loss can lie far higher. Over 8 eV ε₁ often grazes zero, so the plasmon can be many eV wide, and another zero could have counted. Its energy hasn't been tested against measurement."], "structure": {"cell": {"a": 4.205, "b": 5.497, "c": 13.678}, "sites": [["Sc", "4e", 0, 0.25, 0.395], ["Pd", "4a", 0, 0, 0], ["Pd", "4e", 0, 0.25, 0.603], ["Pd", "8h", 0, 0.0029, 0.806]], "relaxed_in": "r²SCAN", "starting_structure": "a calculated one from the Alexandria database"}, "values": {"unscreened_plasma_energy_of_free_electrons_eV": 4.14, "least_unscreened_plasma_energy_over_polarisations_eV": 3.27, "polarisation_of_plasmon_and_onset": "along b", "lowest_plasmon_eV": 9.28, "interband_onset_eV": null, "reflectance_percent": {"450 nm": 56, "550 nm": 58, "633 nm": 58, "650 nm": 58}, "permittivity_at_633_nm": {"ε1": -0.53, "ε2": 27}, "interband_ε2": {"0.5 eV": 36, "0.75 eV": 33, "1 eV": 36, "1.25 eV": 30, "1.5 eV": 28, "2 eV": 27, "3 eV": 17, "5 eV": 6.7}, "plasmonic_quality_−ε1/ε2_at_633_nm": 0.02, "colour_CIELAB": {"L*": 81, "a*": 0, "b*": 1, "C*": 1}, "sunlight_absorbed_by_an_opaque_piece_percent": 40, "daylight_through_a_10_nm_film_percent": 18, "width_of_hyperbolic_range_eV": 0.0, "absorption_of_a_small_sphere_in_water_um2_per_um3": {"400 to 700 nm": 12, "700 to 1350 nm": 4.7}, "mean_interband_ε2_from_800_to_2500_nm": 32}, "ground_state": {"method": "r²SCAN", "program": "dft", "energy_above_hull_meV_per_atom": 66, "magnetic_order": "none"}, "notes_on_the_results": {"notes": ["The free electrons' plasma energy is 4.14 eV (3.3 along a, 5.1 along b and 3.8 along c). The plasmon is given for light polarised along b, where the crystal conducts best. That polarisation's ε₁ first rises through zero at 1.29 eV, but with an ε₂ of 21 that is too damped to count as a plasmon. The lowest zero that is sharp, or has little loss, is the plasmon at 9.28 eV.", "For light polarised along b, the ε₂ of the transitions between bands is already over 1 at 0.3 eV, the lowest energy that is looked at, so no onset is given. A clear window, in which it stays under 1 just above the plasmon, is looked for only where the plasmon lies under 5 eV.", "At 633 nm, by axis, ε is −0.25 + 28i along a, 5.8 + 20i along b and −7.1 + 33i along c. Depending on the polarisation, it reflects 59% along a, 50% along b and 65% along c, a contrast of 15 points.", "The absorption of a small sphere of it in water has no strong, clear peak between 0.5 and 5 eV, but rises to 78 μm² per μm³ by 5 eV. The sphere's plasmon needs ε₁ near −3.5 and a small ε₂.", "From 1.81 eV to 2.90 eV, ε₁ is negative for one polarisation and positive for another, and that is the widest of several such stretches. But to count as hyperbolic it has to be larger in size than ε₂ in both, and no such range is 0.05 eV wide. Within that stretch it comes nearest at 2.39 eV, where ε is −4.0 + 23i along a, 4.9 + 19i along b and −7.7 + 22i along c."]}, "run_times": {"this_property": ["r²SCAN single point with independent-particle optics (10 atoms, 384 k-points, 182 bands, k·p interpolation between the k-points): 3.0 min on 4 vCPUs (AMD EPYC)."]}}